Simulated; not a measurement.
{"formula": "Cd2Zn2TeSe3", "space_group": "C2", "property": "electronic permittivity and Born charges", "method": {"name": "HSE06 perturbation theory, with the ions held, on the structure from r²SCAN+rVV10", "program": "dft", "known_error": "In our tests of HSE06 on 19 crystals without moments, the electronic permittivity was typically 2% from the measured one, and at worst 35% too low."}, "notes": ["Those differ slightly, which adds to the error of any difference between the runs, and can by itself fail a check.", "The indices and the reflectance, at normal incidence, hold well below the gap and above the vibrations, and the polarisability is by Clausius and Mossotti's relation. A single permittivity is a mean over directions, and the single index and the reflectance follow from the mean electronic permittivity. The principal indices are listed lowest first, and the birefringence is their spread.", "Tensors have x along a and y in the plane of a and b, and a Born tensor is that of the atom at its site's listed position, with a row for each direction of the field. An element's sites are numbered in the structure's order.", "The structure's stability wasn't tested in HSE06.", "The values leave out spin–orbit coupling.", "The remaining notes are on the crystal's structure and ground state.", "The gap in r²SCAN+rVV10 is typically 20 to 30% too narrow, by our tests.", "With spin–orbit coupling a gap in r²SCAN+rVV10 is usually too narrow, so it needn't be nearer the real one than the gap without."], "caution": "Some of these results are doubtful; see the notes after them.", "values": {"electronic_permittivity": 6.42, "refractive_index": 2.53, "principal_refractive_indices": [2.519, 2.538, 2.545], "birefringence": 0.026, "reflectance_below_the_gap": 0.188, "electronic_polarisability_Å3_per_formula_unit": 32.7, "electronic_permittivity_tensor": [[6.35, 0, -0.01], [0, 6.44, 0], [-0.01, 0, 6.48]], "born_charges_e": [{"site": "Cd", "mean": 2.21, "tensor": [[2.13, -0.01, -0.06], [0.05, 2.25, -0.06], [-0.05, 0.01, 2.24]]}, {"site": "Zn", "mean": 2.09, "tensor": [[2.12, 0.04, 0.05], [-0.02, 2.06, 0.01], [0.02, -0.07, 2.08]]}, {"site": "Te", "mean": -1.85, "tensor": [[-1.78, 0, -0.05], [0, -1.84, 0], [-0.09, 0, -1.95]]}, {"site": "Se1", "mean": -2.25, "tensor": [[-2.4, 0, 0], [0, -2.19, 0], [0.03, 0, -2.16]]}, {"site": "Se2", "mean": -2.24, "tensor": [[-2.16, 0.07, 0.04], [0.18, -2.3, 0.01], [0.06, 0.11, -2.26]]}]}, "structure": {"cell": {"a": 13.194, "b": 6.001, "c": 6.009, "beta": 116.52}, "sites": [["Cd", "4c", 0.1294, 0, 0.869], ["Zn", "4c", 0.1299, 0.5229, 0.3917], ["Te", "2a", 0, 0.2897, 0], ["Se", "2b", 0, 0.7364, 0.5], ["Se", "4c", 0.2499, 0.2645, 0.7224]], "relaxed_in": "r²SCAN+rVV10", "starting_structure": "a calculated one from the Open Quantum Materials Database"}, "ground_state": {"method": "r²SCAN+rVV10", "program": "dft", "energy_above_hull_meV_per_atom": 25, "magnetic_order": "none"}, "notes_on_the_results": {"notes": ["The field's k-mesh was a little too coarse. So HSE06's response is corrected by two thirds of the change that r²SCAN shows from that mesh to a converged one, since HSE06's electronic permittivity changed by about that share in our tests. Uncorrected, the mean electronic permittivity is 6.21.", "Where the gap without exact exchange is narrow or closed, as it is here, HSE06's electronic permittivity can be far off."]}, "run_times": {"this_property": ["HSE06 single point (8 atoms, 36 k-points): 20 s on 16 vCPUs (AMD EPYC).", "HSE06 DFPT permittivity and Born charges with their ground state (8 atoms, 36 k-points): 20 min on 16 vCPUs (AMD EPYC).", "r²SCAN DFPT permittivity and Born charges with their ground state (8 atoms, 36 k-points): 64 s on 16 vCPUs (AMD EPYC).", "r²SCAN DFPT permittivity and Born charges with their ground state (8 atoms, 120 k-points, 8×8×8 k-mesh for the density and further k-points of its own for the field's response): 3.5 min on 16 vCPUs (Intel Xeon).", "Together these used 6.7 vCPU-hours."]}}